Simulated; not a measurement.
{"series": "dissociative adsorption, as the site changes (reaction: PH₂C(CH₃)₃(g) → PHC(CH₃)₃* + H*; crystal: GaAs; face: (110); cover of the other sites: none)", "what_changes": "the site", "about": "These values are gathered from the members' own records, and the series may have further members that aren't given here. A pair of members is compared in the methods that have both. The methods disagree on it if two put it in opposite orders, each by more than any stated margin, and it's otherwise too close to tell if one is within that margin. Signs are counted likewise. A percentage is null where the mean size is within the margin. Agreement between methods doesn't show that they're right.", "quantities": [{"quantity": "the barrier from the lowest earlier minimum on the surface to the saddle, in eV", "methods_and_checks": ["Plane-wave PAW DFT on slabs in the DFT code, with no zero-point terms. A learned potential proposed the structures, r²SCAN+rVV10 converged them, and any other method is a single point on those. This sort of step missed our check against measurements. Against 3 measured activation energies of hydrides' and HCl's sticking on Si(001) and Ge(001), with zero-point terms added and the lowest of our mechanisms for each, r²SCAN+rVV10 was off by 0.33 eV on average (98% of their mean size), and too low in each. On the same structures the error was 0.26 eV (77%) in HSE06-D3(BJ), 0.21 eV (62%) in rev-vdW-DF2, 0.19 eV (57%) in RPBE. An apparent activation energy of sticking is only a rough measure of the saddle's energy from the gas. RPBE has no dispersion term, so can put a state that dispersion binds, as it does a large adsorbed molecule, far too high. The methods' agreement is therefore also counted without it."], "members": [{"member": "at two bonded surface atoms (bare Ga and bare As)", "note": "Its reaction energy is for the product in which PHC(CH₃)₃ goes to the As atom and H to the Ga atom, and its other values are for a path on which PHC(CH₃)₃ goes to the Ga atom and H to the As atom.", "r²SCAN+rVV10": 1.48, "HSE06-D3(BJ)": 1.54, "rev-vdW-DF2": 1.42, "RPBE": 1.4, "ωB97M-V": 1.77}, {"member": "at two top atoms that face each other across a trough (bare Ga and bare As)", "r²SCAN+rVV10": 0.92, "HSE06-D3(BJ)": 0.95, "rev-vdW-DF2": 0.83, "RPBE": 0.86, "ωB97M-V": 1.13}], "agreement": {"margin": 0.03, "all methods but RPBE": {"on_each_member's_sign": {"agree": 2, "disagree": 0}, "on_each_pair's_order": {"agree": 1, "disagree": 0}}, "all methods": {"on_each_member's_sign": {"agree": 2, "disagree": 0}, "on_each_pair's_order": {"agree": 1, "disagree": 0}}, "HSE06-D3(BJ) against r²SCAN+rVV10": {"on_each_member's_sign": {"agree": 2, "disagree": 0}, "on_each_pair's_order": {"agree": 1, "disagree": 0}, "mean_difference": 0.045, "mean_absolute_difference_as_percent_of_the_mean_size": 3.7, "mean_absolute_difference_in_changes_between_members_as_percent_of_their_mean_size": 5.4}, "rev-vdW-DF2 against r²SCAN+rVV10": {"on_each_member's_sign": {"agree": 2, "disagree": 0}, "on_each_pair's_order": {"agree": 1, "disagree": 0}, "mean_difference": -0.075, "mean_absolute_difference_as_percent_of_the_mean_size": 6.3, "mean_absolute_difference_in_changes_between_members_as_percent_of_their_mean_size": 5.4}, "ωB97M-V against r²SCAN+rVV10": {"on_each_member's_sign": {"agree": 2, "disagree": 0}, "on_each_pair's_order": {"agree": 1, "disagree": 0}, "mean_difference": 0.25, "mean_absolute_difference_as_percent_of_the_mean_size": 20.8, "mean_absolute_difference_in_changes_between_members_as_percent_of_their_mean_size": 14.3}, "RPBE against r²SCAN+rVV10": {"on_each_member's_sign": {"agree": 2, "disagree": 0}, "on_each_pair's_order": {"agree": 1, "disagree": 0}, "mean_difference": -0.07, "mean_absolute_difference_as_percent_of_the_mean_size": 5.8, "mean_absolute_difference_in_changes_between_members_as_percent_of_their_mean_size": 3.6}}}, {"quantity": "the largest rise on the whole way from the reactants to the products, any desorption included, in eV", "methods_and_checks": ["Plane-wave PAW DFT on slabs in the DFT code, with no zero-point terms. A learned potential proposed the structures, r²SCAN+rVV10 converged them, and any other method is a single point on those. This sort of step missed our check against measurements. Against 3 measured activation energies of hydrides' and HCl's sticking on Si(001) and Ge(001), with zero-point terms added and the lowest of our mechanisms for each, r²SCAN+rVV10 was off by 0.33 eV on average (98% of their mean size), and too low in each. On the same structures the error was 0.26 eV (77%) in HSE06-D3(BJ), 0.21 eV (62%) in rev-vdW-DF2, 0.19 eV (57%) in RPBE. An apparent activation energy of sticking is only a rough measure of the saddle's energy from the gas. RPBE has no dispersion term, so can put a state that dispersion binds, as it does a large adsorbed molecule, far too high. The methods' agreement is therefore also counted without it."], "members": [{"member": "at two bonded surface atoms (bare Ga and bare As)", "note": "Its reaction energy is for the product in which PHC(CH₃)₃ goes to the As atom and H to the Ga atom, and its other values are for a path on which PHC(CH₃)₃ goes to the Ga atom and H to the As atom.", "r²SCAN+rVV10": 1.48, "HSE06-D3(BJ)": 1.54, "rev-vdW-DF2": 1.42, "RPBE": 1.4, "ωB97M-V": 1.77}, {"member": "at two top atoms that face each other across a trough (bare Ga and bare As)", "r²SCAN+rVV10": 0.92, "HSE06-D3(BJ)": 0.95, "rev-vdW-DF2": 0.83, "RPBE": 0.86, "ωB97M-V": 1.13}], "agreement": {"margin": 0.03, "all methods but RPBE": {"on_each_member's_sign": {"agree": 2, "disagree": 0}, "on_each_pair's_order": {"agree": 1, "disagree": 0}}, "all methods": {"on_each_member's_sign": {"agree": 2, "disagree": 0}, "on_each_pair's_order": {"agree": 1, "disagree": 0}}, "HSE06-D3(BJ) against r²SCAN+rVV10": {"on_each_member's_sign": {"agree": 2, "disagree": 0}, "on_each_pair's_order": {"agree": 1, "disagree": 0}, "mean_difference": 0.045, "mean_absolute_difference_as_percent_of_the_mean_size": 3.7, "mean_absolute_difference_in_changes_between_members_as_percent_of_their_mean_size": 5.4}, "rev-vdW-DF2 against r²SCAN+rVV10": {"on_each_member's_sign": {"agree": 2, "disagree": 0}, "on_each_pair's_order": {"agree": 1, "disagree": 0}, "mean_difference": -0.075, "mean_absolute_difference_as_percent_of_the_mean_size": 6.3, "mean_absolute_difference_in_changes_between_members_as_percent_of_their_mean_size": 5.4}, "ωB97M-V against r²SCAN+rVV10": {"on_each_member's_sign": {"agree": 2, "disagree": 0}, "on_each_pair's_order": {"agree": 1, "disagree": 0}, "mean_difference": 0.25, "mean_absolute_difference_as_percent_of_the_mean_size": 20.8, "mean_absolute_difference_in_changes_between_members_as_percent_of_their_mean_size": 14.3}, "RPBE against r²SCAN+rVV10": {"on_each_member's_sign": {"agree": 2, "disagree": 0}, "on_each_pair's_order": {"agree": 1, "disagree": 0}, "mean_difference": -0.07, "mean_absolute_difference_as_percent_of_the_mean_size": 5.8, "mean_absolute_difference_in_changes_between_members_as_percent_of_their_mean_size": 3.6}}}, {"quantity": "the saddle's energy from the gas, in eV", "methods_and_checks": ["Plane-wave PAW DFT on slabs in the DFT code, with no zero-point terms. A learned potential proposed the structures, r²SCAN+rVV10 converged them, and any other method is a single point on those. This sort of step missed our check against measurements. Against 3 measured activation energies of hydrides' and HCl's sticking on Si(001) and Ge(001), with zero-point terms added and the lowest of our mechanisms for each, r²SCAN+rVV10 was off by 0.33 eV on average (98% of their mean size), and too low in each. On the same structures the error was 0.26 eV (77%) in HSE06-D3(BJ), 0.21 eV (62%) in rev-vdW-DF2, 0.19 eV (57%) in RPBE. An apparent activation energy of sticking is only a rough measure of the saddle's energy from the gas. RPBE has no dispersion term, so can put a state that dispersion binds, as it does a large adsorbed molecule, far too high. The methods' agreement is therefore also counted without it."], "members": [{"member": "at two bonded surface atoms (bare Ga and bare As)", "note": "Its reaction energy is for the product in which PHC(CH₃)₃ goes to the As atom and H to the Ga atom, and its other values are for a path on which PHC(CH₃)₃ goes to the Ga atom and H to the As atom.", "r²SCAN+rVV10": 0.25, "HSE06-D3(BJ)": 0.12, "rev-vdW-DF2": 0.42, "RPBE": 1.17, "ωB97M-V": 0.56}, {"member": "at two top atoms that face each other across a trough (bare Ga and bare As)", "r²SCAN+rVV10": -0.3, "HSE06-D3(BJ)": -0.47, "rev-vdW-DF2": -0.18, "RPBE": 0.63, "ωB97M-V": -0.08}], "agreement": {"margin": 0.03, "all methods but RPBE": {"on_each_member's_sign": {"agree": 2, "disagree": 0}, "on_each_pair's_order": {"agree": 1, "disagree": 0}}, "all methods": {"on_each_member's_sign": {"agree": 1, "disagree": 1}, "on_each_pair's_order": {"agree": 1, "disagree": 0}}, "HSE06-D3(BJ) against r²SCAN+rVV10": {"on_each_member's_sign": {"agree": 2, "disagree": 0}, "on_each_pair's_order": {"agree": 1, "disagree": 0}, "mean_difference": -0.15, "mean_absolute_difference_as_percent_of_the_mean_size": 54.5, "mean_absolute_difference_in_changes_between_members_as_percent_of_their_mean_size": 7.3}, "rev-vdW-DF2 against r²SCAN+rVV10": {"on_each_member's_sign": {"agree": 2, "disagree": 0}, "on_each_pair's_order": {"agree": 1, "disagree": 0}, "mean_difference": 0.145, "mean_absolute_difference_as_percent_of_the_mean_size": 52.7, "mean_absolute_difference_in_changes_between_members_as_percent_of_their_mean_size": 9.1}, "ωB97M-V against r²SCAN+rVV10": {"on_each_member's_sign": {"agree": 2, "disagree": 0}, "on_each_pair's_order": {"agree": 1, "disagree": 0}, "mean_difference": 0.265, "mean_absolute_difference_as_percent_of_the_mean_size": 96.4, "mean_absolute_difference_in_changes_between_members_as_percent_of_their_mean_size": 16.4}, "RPBE against r²SCAN+rVV10": {"on_each_member's_sign": {"agree": 1, "disagree": 1}, "on_each_pair's_order": {"agree": 1, "disagree": 0}, "mean_difference": 0.925, "mean_absolute_difference_as_percent_of_the_mean_size": 336.4, "mean_absolute_difference_in_changes_between_members_as_percent_of_their_mean_size": 1.8}}}, {"quantity": "the adsorption energy, in eV", "methods_and_checks": ["Plane-wave PAW DFT on slabs in the DFT code, with no zero-point terms. A learned potential proposed the structures, r²SCAN+rVV10 converged them, and any other method is a single point on those. This sort of step missed our check against measurements. Against 3 measured activation energies of hydrides' and HCl's sticking on Si(001) and Ge(001), with zero-point terms added and the lowest of our mechanisms for each, r²SCAN+rVV10 was off by 0.33 eV on average (98% of their mean size), and too low in each. On the same structures the error was 0.26 eV (77%) in HSE06-D3(BJ), 0.21 eV (62%) in rev-vdW-DF2, 0.19 eV (57%) in RPBE. An apparent activation energy of sticking is only a rough measure of the saddle's energy from the gas. RPBE has no dispersion term, so can put a state that dispersion binds, as it does a large adsorbed molecule, far too high. The methods' agreement is therefore also counted without it."], "members": [{"member": "at two bonded surface atoms (bare Ga and bare As)", "note": "Its reaction energy is for the product in which PHC(CH₃)₃ goes to the As atom and H to the Ga atom, and its other values are for a path on which PHC(CH₃)₃ goes to the Ga atom and H to the As atom.", "r²SCAN+rVV10": -1.22, "HSE06-D3(BJ)": -1.42, "rev-vdW-DF2": -1.01, "RPBE": -0.23, "ωB97M-V": -1.21}, {"member": "at two top atoms that face each other across a trough (bare Ga and bare As)", "r²SCAN+rVV10": -1.22, "HSE06-D3(BJ)": -1.42, "rev-vdW-DF2": -1.0, "RPBE": -0.23, "ωB97M-V": -1.21}], "agreement": {"margin": 0.03, "all methods but RPBE": {"on_each_member's_sign": {"agree": 2, "disagree": 0}, "on_each_pair's_order": {"agree": 0, "disagree": 0, "too_close_to_tell": 1}}, "all methods": {"on_each_member's_sign": {"agree": 2, "disagree": 0}, "on_each_pair's_order": {"agree": 0, "disagree": 0, "too_close_to_tell": 1}}, "HSE06-D3(BJ) against r²SCAN+rVV10": {"on_each_member's_sign": {"agree": 2, "disagree": 0}, "on_each_pair's_order": {"agree": 0, "disagree": 0, "too_close_to_tell": 1}, "mean_difference": -0.2, "mean_absolute_difference_as_percent_of_the_mean_size": 16.4, "mean_absolute_difference_in_changes_between_members_as_percent_of_their_mean_size": null}, "rev-vdW-DF2 against r²SCAN+rVV10": {"on_each_member's_sign": {"agree": 2, "disagree": 0}, "on_each_pair's_order": {"agree": 0, "disagree": 0, "too_close_to_tell": 1}, "mean_difference": 0.215, "mean_absolute_difference_as_percent_of_the_mean_size": 17.6, "mean_absolute_difference_in_changes_between_members_as_percent_of_their_mean_size": null}, "ωB97M-V against r²SCAN+rVV10": {"on_each_member's_sign": {"agree": 2, "disagree": 0}, "on_each_pair's_order": {"agree": 0, "disagree": 0, "too_close_to_tell": 1}, "mean_difference": 0.01, "mean_absolute_difference_as_percent_of_the_mean_size": 0.8, "mean_absolute_difference_in_changes_between_members_as_percent_of_their_mean_size": null}, "RPBE against r²SCAN+rVV10": {"on_each_member's_sign": {"agree": 2, "disagree": 0}, "on_each_pair's_order": {"agree": 0, "disagree": 0, "too_close_to_tell": 1}, "mean_difference": 0.99, "mean_absolute_difference_as_percent_of_the_mean_size": 81.1, "mean_absolute_difference_in_changes_between_members_as_percent_of_their_mean_size": null}}}, {"quantity": "the reaction energy, in eV", "methods_and_checks": ["Plane-wave PAW DFT on slabs in the DFT code, with no zero-point terms. A learned potential proposed the structures, r²SCAN+rVV10 converged them, and any other method is a single point on those. This sort of step missed our check against measurements. Against 3 measured activation energies of hydrides' and HCl's sticking on Si(001) and Ge(001), with zero-point terms added and the lowest of our mechanisms for each, r²SCAN+rVV10 was off by 0.33 eV on average (98% of their mean size), and too low in each. On the same structures the error was 0.26 eV (77%) in HSE06-D3(BJ), 0.21 eV (62%) in rev-vdW-DF2, 0.19 eV (57%) in RPBE. An apparent activation energy of sticking is only a rough measure of the saddle's energy from the gas. RPBE has no dispersion term, so can put a state that dispersion binds, as it does a large adsorbed molecule, far too high. The methods' agreement is therefore also counted without it."], "members": [{"member": "at two bonded surface atoms (bare Ga and bare As)", "note": "Its reaction energy is for the product in which PHC(CH₃)₃ goes to the As atom and H to the Ga atom, and its other values are for a path on which PHC(CH₃)₃ goes to the Ga atom and H to the As atom.", "r²SCAN+rVV10": -0.81, "HSE06-D3(BJ)": -1.01, "rev-vdW-DF2": -0.66, "RPBE": 0.22, "ωB97M-V": -0.85}, {"member": "at two top atoms that face each other across a trough (bare Ga and bare As)", "r²SCAN+rVV10": -0.33, "HSE06-D3(BJ)": -0.53, "rev-vdW-DF2": -0.22, "RPBE": 0.58, "ωB97M-V": -0.3}], "agreement": {"margin": 0.03, "all methods but RPBE": {"on_each_member's_sign": {"agree": 2, "disagree": 0}, "on_each_pair's_order": {"agree": 1, "disagree": 0}}, "all methods": {"on_each_member's_sign": {"agree": 0, "disagree": 2}, "on_each_pair's_order": {"agree": 1, "disagree": 0}}, "HSE06-D3(BJ) against r²SCAN+rVV10": {"on_each_member's_sign": {"agree": 2, "disagree": 0}, "on_each_pair's_order": {"agree": 1, "disagree": 0}, "mean_difference": -0.2, "mean_absolute_difference_as_percent_of_the_mean_size": 35.1, "mean_absolute_difference_in_changes_between_members_as_percent_of_their_mean_size": 0.0}, "rev-vdW-DF2 against r²SCAN+rVV10": {"on_each_member's_sign": {"agree": 2, "disagree": 0}, "on_each_pair's_order": {"agree": 1, "disagree": 0}, "mean_difference": 0.13, "mean_absolute_difference_as_percent_of_the_mean_size": 22.8, "mean_absolute_difference_in_changes_between_members_as_percent_of_their_mean_size": 8.3}, "ωB97M-V against r²SCAN+rVV10": {"on_each_member's_sign": {"agree": 2, "disagree": 0}, "on_each_pair's_order": {"agree": 1, "disagree": 0}, "mean_difference": -0.005, "mean_absolute_difference_as_percent_of_the_mean_size": 6.1, "mean_absolute_difference_in_changes_between_members_as_percent_of_their_mean_size": 14.6}, "RPBE against r²SCAN+rVV10": {"on_each_member's_sign": {"agree": 0, "disagree": 2}, "on_each_pair's_order": {"agree": 1, "disagree": 0}, "mean_difference": 0.97, "mean_absolute_difference_as_percent_of_the_mean_size": 170.2, "mean_absolute_difference_in_changes_between_members_as_percent_of_their_mean_size": 25.0}}}]}